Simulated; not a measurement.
{"formula": "Ag2ZnSiS4", "space_group": "Pc", "property": "band gap's change with temperature", "method": {"name": "the non-adiabatic theory of Allen, Heine and Cardona, with r²SCAN's electrons and harmonic phonons from displaced atoms in a supercell, and a learned potential's thermal expansion", "program": "VASP 6.6.1, with our DFT code for the Born charges, the electronic permittivity and the expansion's effect on the gap; UPET 0.3.1 for the learned potentials; phonopy 4.13.0 to test the phonons; and our own scripts for the force constants, the longest polar waves, Fröhlich's estimate and the expansion", "known_error": "In our tests on tetrahedral group IV, III–V and II–VI semiconductors, 12 slopes near 300 K were typically 12% off measurement, mostly too gentle, and 15 zero-point shifts 40% off (most against the values in Miglio et al., arXiv:2011.12765), mostly too large in size, but other crystals may err far more: in LiH the method missed nearly all of the gap's measured fall from 0 to 300 K."}, "notes": ["Each shift, and each change of the cell, is from the static crystal, whose atoms are at rest. A band edge's shift is positive upward in energy. The edges' wave vectors are the ground state's, and a real or warm crystal may order its valleys otherwise. Excitons, spin–orbit coupling and the phonons' anharmonicity are left out.", "The thermal expansion is by the quasi-harmonic approximation to first order, in the learned potential PET-OMAD, on a structure that the potential relaxed and DFT didn't. Its strains are put on the cell that is given, and DFT gives their effect on the gap.", "Such potentials' expansions are typically 10 to 20% off measurement, and sometimes far more, and they often err on which axis expands more.", "The phonons were calculated in one supercell, of 64 atoms and with one wave vector for its electrons, and interpolated to a mesh of 14×12×8, with a correction for longer polar waves.", "A broadening of the levels by 20 meV leaves the polar phonons' part of the slope unsure by about 20%, and usually too steep.", "The interpolation has the atoms' dipoles but not their quadrupoles, which overstates the piezoelectric coupling to sound, and can steepen the gap's fall by a few hundredths of a meV/K.", "The real gap of some compounds of Ag widens with warming. If this is such a crystal, even the slope's sign may be wrong. After our tests, and with our DFT code, this method gave PbTe +0.03 meV/K in all and −0.08 at a fixed lattice, against a measured +0.3 to +0.5 (quoted in arXiv:1809.02643).", "Fröhlich's binding, αħω, is what the field of the polar phonons alone would give a carrier at its band edge, and is only for comparison. Its mass is the square of the mean of √m over directions and over the edge's bands, a polar phonon's energy from the edge.", "A band edge's k is in the reciprocal vectors of the cell that is given.", "The gap at 300 K is the ground state's gap plus the shift, so it has that gap's error.", "The remaining notes are on the crystal's structure and ground state.", "r²SCAN puts Cu's and Ag's filled d levels too high, so such a compound's gap is typically 0.6 to 1.1 eV too narrow, and can close."], "values": {"slope_at_300_K_meV_per_K": -0.42, "zero_point_shift_meV": -122, "shift_at_300_K_meV": -198, "change_from_0_to_300_K_meV": -76, "band_gap_at_300_K_in_r²SCAN_eV": 2.05, "by_vibrations_at_a_fixed_lattice": {"slope_at_300_K_meV_per_K": -0.35, "zero_point_shift_meV": -102, "shift_at_300_K_meV": -168}, "by_thermal_expansion": {"slope_at_300_K_meV_per_K": -0.07, "zero_point_shift_meV": -20, "shift_at_300_K_meV": -30}, "valence_edge_at_a_fixed_lattice": {"at": "the zone-boundary point k = (0, 0.5, 0)", "slope_at_300_K_meV_per_K": 0.17, "zero_point_shift_meV": 53, "shift_at_300_K_meV": 85}, "conduction_edge_at_a_fixed_lattice": {"at": "Γ", "slope_at_300_K_meV_per_K": -0.18, "zero_point_shift_meV": -49, "shift_at_300_K_meV": -84}, "frohlich_coupling": {"hole": 1.1, "electron": 0.54}, "frohlich_binding_meV": {"hole": 39, "electron": 19}, "frohlich_mass_m_e": {"hole": 0.96, "electron": 0.23}, "mean_electronic_permittivity": 5.8, "mean_static_permittivity": 8.6, "mean_polar_phonon_meV": 35, "mean_phonon_meV": 27, "rms_displacement_along_one_axis_pm": {"Si": {"0 K": 4.8, "300 K": 9.3}, "S": {"0 K": 5.2, "300 K": 11.1}, "Zn": {"0 K": 5.0, "300 K": 11.8}, "Ag": {"0 K": 5.5, "300 K": 16.7}}, "volume_change_in_a_learned_potential_percent": {"0 K": 0.58, "300 K": 1.05}, "axes_change_at_300_K_in_a_learned_potential_percent": {"a": 0.12, "b": 0.27, "c": 0.39}}, "measured": ["Measured: optical gap 3.28 eV.", "Measured: optical gap 3.28 eV (at an unstated temperature, by diffuse reflectance spectroscopy)."], "structure": {"cell": {"a": 6.427, "b": 6.551, "c": 10.162, "beta": 128.79}, "sites": [["Ag", "2a", 0, 0.1533, 0], ["Ag", "2a", 0.2337, 0.3202, 0.7472], ["Zn", "2a", 0.7421, 0.3143, 0.2419], ["Si", "2a", 0.4978, 0.1838, 0.4949], ["S", "2a", 0.1528, 0.1996, 0.4813], ["S", "2a", 0.4096, 0.3156, 0.2731], ["S", "2a", 0.6123, 0.1267, 0.0072], ["S", "2a", 0.8165, 0.3403, 0.7187]], "relaxed_in": "r²SCAN", "starting_structure": "a calculated one from the Materials Project"}, "ground_state": {"method": "r²SCAN", "program": "our DFT code", "energy_above_hull_meV_per_atom": 0, "band_gap_eV": 2.25, "magnetic_order": "none"}, "notes_on_the_results": {"notes": ["A second learned potential, PET-MAD, gives its own expansion, likewise of a structure that it relaxed, which moves the gap by −18 meV at 0 K and −36 meV at 300 K, with a slope of −0.097 meV/K.", "Halving that mesh moves the shifts at 0 and 300 K by 14 and 0 meV, and the slope by 0.06 meV/K.", "In VASP's runs for the vibrations, the gap between the wave vectors of the ground state's edges is 2.23 eV before any shift."]}, "run_times": {"this_property": ["Our DFT code, r²SCAN single point (16 atoms, 48 k-points): 27 s on 4 vCPUs (Intel Xeon).", "Our DFT code, r²SCAN single point, 7 runs (16 atoms, 120 k-points): 8 to 26 s each on 16 vCPUs, summing to 2.3 min.", "Our DFT code, r²SCAN DFPT permittivity and Born charges with their ground state (16 atoms, 48 k-points, 384-point k-mesh for the field's response in a reduced basis): 3.6 min on 16 vCPUs (AMD EPYC).", "The learned potential PET-OMAD, relaxation, and quasi-harmonic phonons in supercells (16-atom unit cell): 2.1 min on 16 vCPUs (AMD EPYC).", "Our DFT code, r²SCAN single point with band energies, 7 runs (16 atoms, 36 k-points, bands at 50 k-points): 13 to 32 s each on 16 vCPUs, summing to 2.7 min.", "Our DFT code, r²SCAN single point with band energies, 2 runs (16 atoms, 36 k-points, bands at 10 k-points): 23 to 24 s each on 4 vCPUs (AMD EPYC).", "The learned potential PET-MAD, relaxation, and quasi-harmonic phonons in supercells (16-atom unit cell): 2.1 min on 16 vCPUs (AMD EPYC)."]}}